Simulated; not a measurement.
{"material": "amorphous SiO₂/largely crystalline HfO₂ with an oxide layer of Mg, at 3.6×10¹⁴ cations/cm²", "family": "thinner and thicker dipole layers between amorphous silica and largely crystalline hafnia", "design": {"dopant": "Mg", "codopant": null, "share": 50, "cations": 4}, "added_cations_1e14_per_cm2": {"Mg": 3.63}, "method": "Learned potentials made this structure. NEP89 quenched the two films, and PET-MAD relaxed them, and then, with every mass set to 25 u, melted the middle of the stack at 5000 K, held it at 3200 K for 4.5 ps, cooled it to 1400 K in 9 ps and then to 100 K, and relaxed it. r²SCAN at 500 eV (PAW, Γ point, dipole correction) then relaxed it for up to 12 steps, towards 0.12 eV/Å. Atoms tagged 0 stayed where the potentials put them, and those tagged 2 moved as one body. The undoped stacks' and crystalline oxides' values were calculated beforehand in the DFT code, with the same PAW files. A threshold shift is the vacuum step of a blank, which is the same stack with a layer of HfO₂, less this stack's. The blank's layer has as many cations as this one. What HSE06 adds to the blank is taken from a blank with eight. No cell was tested for whether bonds still join the silica to the hafnia.", "check_against_measurements": "At this dose the method failed its check. With La, Al and Y, mean shifts from the blank were 0.165 V off, where predicting no shift gives 0.166, though the three came out in the measured order. From the stack with no layer, which wasn't the check's zero, they were 0.05 V off. The measured values were interpolated or scaled from other doses, and the other elements and quantities are unchecked at this one. Measured with Mg alone, in other stacks: −0.2 V (Ritzenthaler et al., ICICDT 2015) and −0.5 V (Sato et al., VLSI Symposium 2008), both at unknown doses.", "limits": "There is no silicon channel, gate metal or fixed charge, and the layer was put at the interface by hand. The potentials have no explicit long-range electrostatics. PET-MAD's energies favour large dipoles more than r²SCAN's do, so it probably exaggerates differences between layers. The slab's free faces can set its gap. The melt's height is fixed by an assumed volume for each oxide, which the added thickness mostly repeats.", "note": "This is one small glass. Its step scatters from glass to glass by 0.6 to 1.2 V, depending on the layer, so only the mean of many is a prediction. A state's shares are as the DFT code divides it among the atoms, and another division would give other shares.", "zero_of_the_shifts": "The blank only adds HfO₂ to HfO₂, which should shift nothing, yet its vacuum step lies 0.21 ± 0.05 V from that of the stack with no layer, for an unknown cause. So the zero of these shifts is unsure by about that much, and those from the blank were mostly more negative than the measured ones.", "threshold_shift_of_all_cells_V": {"mean": -0.235, "standard_error": 0.078, "cells": 127, "mean_from_the_stack_with_no_layer": -0.021}, "r2SCAN": {"vacuum_step_hafnia_less_silica_eV": -0.885, "slab_gap_eV": 4.024, "highest_filled_state_shares": {"O": 0.94, "Si": 0.0, "Hf": 0.05, "Mg": 0.01}, "lowest_empty_state_shares": {"O": 0.39, "Si": 0.0, "Hf": 0.61, "Mg": 0.0}, "threshold_shift_V": -0.518, "largest_force_left_eV_per_angstrom": 0.08, "dopants": {"Mg": {"effective_coordination_number": 4.28, "oxygen_bond_angstrom": 2.032, "share_of_its_oxygens_on_Si": 0.38, "share_of_its_oxygens_on_Hf": 0.69}}, "Si_O_Si_bridges": 42, "oxygens_on_one_Si": 11, "O_O_bonds": 0}, "structure_from_the_learned_potentials": {"cell_angstrom": [10.5, 10.5, 27.0], "elements": "O O O Si O Si Si Si Si O O O Si O O Si O O Si O Si O O Si O Si O Si O Si O O O O O Si O O Si O Si O O O O O O Si O O O O O O O Si O Si Si Si Si O Si O O O O O Si O O O O Hf O Hf Hf O O O O O O O O O Hf Hf O O O Hf O Hf O O O O Hf O Hf O O O Hf O Hf Hf O O O O Hf Hf Hf O Hf Hf O Hf O O O Hf Hf Hf O O O Hf O Hf O O O O O O O O Hf O O O O O Mg Mg O O Mg Mg", "tags": "10100111100101111100001100001000111111010101001000010001111010110101010022122122122221112121112222212211211121221221111211112212122111212111122211111111", "positions_angstrom": [[3.103, 5.476, 9.796], [8.64, 5.703, 7.437], [1.916, 9.799, 9.163], [5.654, 4.928, 6.627], [6.681, 10.021, 8.736], [5.358, 0.451, 8.714], [0.55, 5.311, 11.825], [3.204, 6.601, 10.976], [1.761, 4.881, 9.125], [6.353, 4.644, 8.073], [8.553, 8.902, 7.319], [1.179, 1.277, 14.363], [1.719, 0.686, 8.418], [9.03, 0.909, 14.669], [8.159, 7.705, 9.535], [8.03, 1.177, 13.375], [4.329, 9.691, 8.305], [10.254, 1.717, 11.205], [2.967, 1.622, 5.849], [2.766, 3.223, 5.538], [8.082, 9.222, 8.816], [2.188, 3.916, 7.907], [9.828, 6.221, 11.283], [1.2, 2.339, 10.889], [8.873, 7.211, 5.29], [7.969, 4.474, 8.284], [9.904, 9.843, 5.278], [2.728, 4.519, 6.491], [6.479, 0.797, 13.713], [0.227, 0.651, 5.819], [0.451, 7.987, 6.659], [4.494, 1.259, 5.355], [9.202, 3.31, 15.944], [9.207, 10.046, 9.779], [8.263, 4.919, 9.806], [3.14, 8.773, 8.866], [1.521, 1.915, 9.397], [7.22, 6.632, 11.613], [8.563, 2.838, 5.896], [2.395, 1.966, 11.864], [8.208, 5.837, 5.866], [6.3, 6.15, 16.167], [2.876, 1.287, 7.443], [4.112, 0.07, 13.297], [8.455, 3.114, 7.51], [5.592, 3.574, 5.762], [1.874, 6.263, 11.873], [9.53, 8.482, 6.105], [0.432, 0.506, 7.434], [6.58, 5.996, 5.819], [1.726, 0.815, 5.156], [3.286, 8.074, 10.319], [4.114, 5.325, 6.753], [0.811, 6.047, 8.446], [7.326, 1.817, 5.48], [9.719, 0.107, 11.261], [5.889, 8.726, 12.776], [5.527, 9.938, 13.85], [5.934, 7.142, 12.422], [1.43, 6.865, 7.193], [5.032, 6.023, 15.048], [1.761, 5.754, 6.042], [8.377, 6.418, 10.513], [0.986, 4.133, 10.492], [8.563, 4.352, 5.21], [4.584, 6.52, 11.764], [5.712, 1.647, 7.594], [4.944, 1.087, 10.1], [5.797, 2.002, 6.023], [8.333, 0.236, 12.097], [2.737, 7.598, 7.824], [9.898, 2.016, 5.515], [7.982, 3.028, 20.03], [9.456, 10.026, 21.415], [1.879, 9.02, 14.587], [9.457, 3.027, 21.415], [1.618, 8.276, 20.311], [6.545, 8.173, 18.072], [0.251, 4.775, 21.782], [2.731, 6.526, 20.027], [1.161, 3.224, 15.973], [5.452, 6.528, 19.833], [8.31, 1.278, 21.843], [3.059, 4.777, 21.841], [7.98, 6.53, 20.031], [4.054, 4.937, 17.764], [5.254, 3.115, 17.684], [2.451, 8.387, 16.366], [0.251, 8.277, 21.785], [8.989, 6.32, 16.146], [5.451, 10.027, 19.834], [5.404, 9.857, 17.482], [4.066, 7.102, 15.803], [0.023, 6.518, 17.66], [0.205, 3.026, 19.827], [5.5, 1.276, 21.79], [2.734, 3.027, 20.026], [8.311, 8.279, 21.843], [4.205, 3.026, 21.417], [3.52, 10.321, 16.605], [6.869, 1.278, 20.319], [3.058, 1.278, 21.84], [5.799, 9.381, 15.392], [0.342, 9.906, 12.187], [6.87, 4.778, 20.317], [8.454, 2.722, 13.181], [5.098, 6.678, 17.841], [9.795, 10.112, 17.9], [0.202, 10.026, 19.828], [6.575, 4.782, 18.265], [0.203, 6.527, 19.828], [8.312, 4.779, 21.842], [7.91, 8.149, 16.121], [6.867, 8.278, 20.32], [1.62, 4.775, 20.311], [1.364, 1.505, 18.136], [2.609, 4.645, 16.388], [2.109, 1.201, 16.27], [9.307, 4.759, 18.126], [4.202, 10.026, 21.418], [1.342, 8.143, 18.136], [5.974, 6.347, 13.809], [1.378, 4.711, 18.169], [7.891, 4.733, 16.682], [1.619, 1.277, 20.311], [9.456, 6.527, 21.414], [9.27, 8.16, 17.754], [5.5, 4.776, 21.787], [3.568, 2.631, 16.698], [4.203, 6.525, 21.417], [5.455, 3.026, 19.833], [10.214, 2.753, 14.274], [8.87, 8.64, 14.623], [6.632, 3.118, 16.262], [3.058, 8.277, 21.839], [9.163, 1.549, 17.94], [0.251, 1.278, 21.782], [6.017, 1.227, 18.041], [0.357, 4.3, 13.039], [0.593, 10.172, 16.445], [10.46, 3.099, 17.754], [2.73, 10.027, 20.027], [7.979, 10.028, 20.03], [5.499, 8.277, 21.792], [4.106, 4.728, 14.942], [1.508, 6.407, 16.21], [2.097, 10.396, 13.137], [10.411, 9.776, 14.468], [7.886, 10.074, 16.924], [4.032, 8.339, 17.96], [7.863, 1.5, 16.401], [4.267, 1.376, 11.807]]}, "structure_after_r2SCAN": {"cell_angstrom": [10.5, 10.5, 27.0], "elements": "O O O Si O Si Si Si Si O O O Si O O Si O O Si O Si O O Si O Si O Si O Si O O O O O Si O O Si O Si O O O O O O Si O O O O O O O Si O Si Si Si Si O Si O O O O O Si O O O O Hf O Hf Hf O O O O O O O O O Hf Hf O O O Hf O Hf O O O O Hf O Hf O O O Hf O Hf Hf O O O O Hf Hf Hf O Hf Hf O Hf O O O Hf Hf Hf O O O Hf O Hf O O O O O O O O Hf O O O O O Mg Mg O O Mg Mg", "tags": "10100111100101111100001100001000111111010101001000010001111010110101010022122122122221112121112222212211211121221221111211112212122111212111122211111111", "positions_angstrom": [[3.058, 5.422, 9.764], [8.64, 5.703, 7.437], [1.937, 9.82, 9.183], [5.654, 4.928, 6.627], [6.681, 10.021, 8.736], [5.344, 0.43, 8.696], [0.467, 5.341, 11.787], [3.16, 6.55, 10.918], [1.714, 4.858, 9.107], [6.353, 4.644, 8.073], [8.553, 8.902, 7.319], [0.675, 1.377, 14.203], [1.719, 0.686, 8.418], [8.515, 0.987, 14.393], [8.093, 7.732, 9.571], [7.56, 1.286, 13.078], [4.336, 9.647, 8.289], [10.044, 1.831, 11.121], [2.967, 1.622, 5.849], [2.766, 3.223, 5.538], [8.082, 9.222, 8.816], [2.188, 3.916, 7.907], [9.809, 6.307, 11.227], [1.032, 2.374, 10.847], [8.873, 7.211, 5.29], [7.969, 4.474, 8.284], [9.904, 9.843, 5.278], [2.728, 4.519, 6.491], [6.001, 0.836, 13.357], [0.227, 0.651, 5.819], [0.451, 7.987, 6.659], [4.494, 1.259, 5.355], [8.543, 3.38, 15.709], [9.184, 10.106, 9.671], [8.23, 4.944, 9.811], [3.131, 8.764, 8.874], [1.417, 1.912, 9.382], [7.208, 6.625, 11.703], [8.563, 2.838, 5.896], [2.189, 1.966, 11.848], [8.208, 5.837, 5.866], [5.598, 6.199, 16.06], [2.876, 1.287, 7.443], [3.704, -0.088, 13.063], [8.455, 3.114, 7.51], [5.592, 3.574, 5.762], [1.854, 6.202, 11.864], [9.53, 8.482, 6.105], [0.432, 0.506, 7.434], [6.58, 5.996, 5.819], [1.726, 0.815, 5.156], [3.189, 8.044, 10.322], [4.114, 5.325, 6.753], [0.811, 6.047, 8.446], [7.326, 1.817, 5.48], [9.458, 0.243, 11.154], [5.676, 8.746, 12.537], [5.145, 9.902, 13.599], [5.815, 7.144, 12.324], [1.43, 6.865, 7.193], [4.414, 6.194, 14.872], [1.761, 5.754, 6.042], [8.319, 6.439, 10.536], [0.893, 4.148, 10.455], [8.563, 4.352, 5.21], [4.62, 6.405, 11.517], [5.712, 1.647, 7.594], [4.832, 1.073, 10.042], [5.797, 2.002, 6.023], [7.977, 0.397, 11.794], [2.737, 7.598, 7.824], [9.898, 2.016, 5.515], [7.219, 3.102, 19.834], [8.693, 10.101, 21.218], [1.323, 9.082, 14.399], [8.694, 3.101, 21.218], [0.855, 8.351, 20.115], [5.838, 8.269, 17.88], [-0.511, 4.849, 21.586], [1.968, 6.601, 19.83], [0.494, 3.301, 15.805], [4.689, 6.603, 19.637], [7.547, 1.352, 21.647], [2.296, 4.851, 21.645], [7.217, 6.604, 19.834], [3.36, 5.038, 17.548], [4.59, 3.198, 17.488], [1.772, 8.479, 16.198], [-0.512, 8.352, 21.589], [8.3, 6.384, 15.926], [4.688, 10.101, 19.637], [4.736, 9.949, 17.308], [3.479, 7.324, 15.578], [-0.683, 6.597, 17.454], [-0.558, 3.1, 19.63], [4.737, 1.351, 21.594], [1.971, 3.101, 19.83], [7.548, 8.353, 21.647], [3.442, 3.1, 21.22], [2.937, 10.433, 16.37], [6.106, 1.352, 20.122], [2.295, 1.352, 21.644], [5.332, 9.4, 15.15], [-0.041, 9.997, 12.147], [6.107, 4.852, 20.12], [7.966, 2.84, 12.924], [4.379, 6.792, 17.661], [9.155, 10.168, 17.672], [-0.561, 10.1, 19.631], [5.881, 4.816, 18.068], [-0.56, 6.602, 19.632], [7.549, 4.854, 21.646], [7.254, 8.254, 15.876], [6.104, 8.353, 20.124], [0.858, 4.85, 20.115], [0.682, 1.578, 17.95], [1.941, 4.732, 16.182], [1.493, 1.29, 16.113], [8.6, 4.83, 17.917], [3.439, 10.101, 21.221], [0.597, 8.234, 17.955], [5.544, 6.5, 13.766], [0.671, 4.802, 17.957], [7.207, 4.8, 16.477], [0.856, 1.352, 20.114], [8.693, 6.602, 21.218], [8.563, 8.232, 17.536], [4.737, 4.851, 21.591], [2.912, 2.755, 16.47], [3.44, 6.6, 21.221], [4.692, 3.1, 19.636], [9.696, 2.83, 14.099], [8.299, 8.723, 14.427], [5.964, 3.164, 16.056], [2.295, 8.351, 21.643], [8.51, 1.611, 17.71], [-0.512, 1.352, 21.586], [5.318, 1.304, 17.873], [0.112, 4.329, 12.955], [0.007, 10.206, 16.242], [9.767, 3.178, 17.558], [1.967, 10.102, 19.831], [7.216, 10.102, 19.834], [4.736, 8.351, 21.596], [3.422, 4.95, 14.708], [0.861, 6.513, 16.023], [1.708, 10.47, 13.043], [9.886, 9.802, 14.227], [7.263, 10.176, 16.687], [3.302, 8.445, 17.788], [7.275, 1.592, 16.131], [4.054, 1.315, 11.719]]}, "run_times": ["melt and quench of 2 cells with the learned potential PET-MAD, 64 runs (152 atoms): 2,771 to 5,399 s each on 4 vCPUs (AMD EPYC, Intel Xeon).", "r²SCAN relaxation, 128 runs (152 atoms): 72 to 537 s each on 16 vCPUs (AMD EPYC, Intel Xeon).", "HSE06 single point, 4 runs (152 atoms): 340 to 747 s each on 16 vCPUs (AMD EPYC, Intel Xeon)."]}